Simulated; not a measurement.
{"formula": "BaSrIrCu", "space_group": "R3m", "property": "Bader charges", "method": {"name": "r²SCAN+rVV10, with Bader's analysis of the density", "program": "our DFT code", "known_error": "In our tests on over 100 crystals, our DFT code's and VASP's mean charges of an element differed by 0.01 e in the median, and by about 0.3 e at most, in perchlorates, where our DFT code's match a calculation with all the electrons."}, "notes": ["A Bader charge is not an oxidation state: in a salt it's usually smaller, and in an alloy it also counts how the atoms share the space.", "Our own script averages the atoms' charges, and gives any maximum of the density on a bond between two like atoms of a non-metal or metalloid to those atoms.", "Electrons between the atoms, as in an electride, count as an atom's unless the density has a maximum there.", "The values leave out spin–orbit coupling."], "values": {"mean_charges_e": {"Ba": 0.92, "Sr": 0.9, "Ir": -1.48, "Cu": -0.34}, "mean_basin_volumes_Å3": {"Ba": 39.6, "Sr": 38.2, "Ir": 32.2, "Cu": 19.1}}, "structure": {"cell": {"a": 4.301, "c": 24.176}, "sites": [["Ba", "3a", 0, 0, 0], ["Sr", "3a", 0, 0, 0.1642], ["Ir", "3a", 0, 0, 0.7509], ["Cu", "3a", 0, 0, 0.4196]], "relaxed_in": "r²SCAN+rVV10", "starting_structure": "a calculated one from the Alexandria database"}, "ground_state": {"method": "r²SCAN+rVV10", "program": "our DFT code", "energy_above_hull_meV_per_atom": 27, "magnetic_order": "none"}, "run_times": {"this_property": ["Our DFT code, r²SCAN+rVV10 single point with Bader charges (4 atoms, 2,048 k-points): 42 s on 4 vCPUs (AMD EPYC)."]}}